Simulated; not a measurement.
{"formula": "WMo3Te4Se4", "space_group": "P3m1", "property": "electronic permittivity and Born charges", "method": {"name": "HSE06 perturbation theory, with the ions held, on the structure from r²SCAN+rVV10", "program": "dft", "known_error": "In our tests of HSE06 on 19 crystals without moments, the electronic permittivity was typically 2% from the measured one, and at worst 35% too low."}, "notes": ["The structure's stability wasn't tested in HSE06.", "The values leave out spin–orbit coupling.", "The remaining notes are on the crystal's structure and ground state.", "Without spin–orbit coupling, a narrow gap in r²SCAN+rVV10 of a compound of Sb, Te, Hg or Tl can be too wide as well as too narrow."], "caution": "Some of these results are doubtful; see the notes after them.", "values": {"electronic_permittivity": null, "refractive_index": null, "principal_refractive_indices": null, "birefringence": null, "reflectance_below_the_gap": null, "electronic_polarisability_Å3_per_formula_unit": null, "electronic_permittivity_tensor": null, "born_charges_e": null}, "structure": {"cell": {"a": 3.415, "c": 27.369}, "sites": [["W", "1a", 0, 0, 0], ["Mo", "1a", 0, 0, 0.4856], ["Mo", "1b", "1/3", "2/3", 0.2362], ["Mo", "1b", "1/3", "2/3", 0.7497], ["Te", "1a", 0, 0, 0.6823], ["Te", "1a", 0, 0, 0.817], ["Te", "1b", "1/3", "2/3", 0.4182], ["Te", "1b", "1/3", "2/3", 0.5529], ["Se", "1a", 0, 0, 0.1769], ["Se", "1a", 0, 0, 0.2955], ["Se", "1b", "1/3", "2/3", 0.0594], ["Se", "1b", "1/3", "2/3", 0.9406]], "relaxed_in": "r²SCAN+rVV10", "starting_structure": "a calculated one from the Alexandria database"}, "ground_state": {"method": "r²SCAN+rVV10", "program": "dft", "energy_above_hull_meV_per_atom": 33, "magnetic_order": "none"}, "notes_on_the_results": {"notes": ["The numbers that follow are only as calculated, and are too unsure to count as results. The response to a field didn't converge with the k-points of our usual mesh, and no finer one was run.", "Electronic permittivity ε∞, with the ions held: 16.73 in the plane of a and b and 7.21 along c, with a mean of 13.55. Well below the gap and above the vibrations, the mean gives a refractive index of 3.682, and the birefringence is 1.404, with the lower index for a field along c.", "Born charges in e, as means over directions, with their range over an element's sites: W −1.05, Mo −2.54 to −1.47, Te +1.26 to +1.27, Se +0.52 to +0.75.", "Where the gap without exact exchange is narrow or closed, as it is here, HSE06's electronic permittivity can be far off."]}, "run_times": {"this_property": ["HSE06 single point (12 atoms, 49 k-points): 43 s on 16 vCPUs (Intel Xeon).", "HSE06 DFPT permittivity and Born charges with their ground state (12 atoms, 49 k-points): 9.4 min on 32 vCPUs (Intel Xeon).", "Together these used 5.2 vCPU-hours."]}}